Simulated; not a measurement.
{"formula": "KLuFeS3", "space_group": "Cm", "property": "effective masses", "method": {"name": "r²SCAN without spin–orbit coupling or phonons, as the bare bands' conductivity masses, averaged over each edge's carriers at 300 K", "program": "The DFT code and BoltzTraP2 26.3.1"}, "notes": ["A carrier's mass is the harmonic mean over directions.", "The distance to the next band is the least at one k-point, among the states within 0.1 eV of the edge.", "A density-of-states mass is that of one band with both spins which would hold as many carriers.", "The moments are held in their order, which a real crystal may have lost at 300 K. Another order, even of nearly the same energy, can halve or double a heavy mass.", "Values are capped at 50 mₑ. A heavier mass is only rough, and the interpolation's noise can make it far too light.", "Coordinates of k are in the reciprocal axes of the conventional cell.", "The remaining notes are on the crystal's structure and ground state.", "r²SCAN's large moments can open a gap in a chalcogenide or pnictide of Fe, Co or Ni that is really a metal, as FeSe is, though a real gap may also be over twice as wide.", "r²SCAN can choose the wrong magnetic order, or give one to a crystal that really has none."], "caution": "Some of these results are doubtful; see the notes after them.", "structure": {"cell": {"a": 17.447, "b": 15.443, "c": 9.185, "beta": 107.98}, "sites": [["K", "2a", 0, 0, 0], ["K", "2a", 0.4988, 0, 0.9988], ["K", "4b", 0.0001, 0.2513, 0.9984], ["K", "4b", 0.2013, 0.3762, 0.4547], ["K", "4b", 0.2023, 0.1247, 0.4559], ["Lu", "2a", 0.2694, 0, 0.0803], ["Lu", "2a", 0.7681, 0, 0.0779], ["Lu", "4b", 0.2684, 0.2501, 0.0835], ["Lu", "4b", 0.4318, 0.1243, 0.3732], ["Lu", "4b", 0.4324, 0.3755, 0.3686], ["Fe", "2a", 0.0668, 0, 0.6359], ["Fe", "2a", 0.5635, 0, 0.6328], ["Fe", "4b", 0.0619, 0.2544, 0.6309], ["Fe", "4b", 0.1355, 0.3747, 0.8172], ["Fe", "4b", 0.1386, 0.1181, 0.8238], ["S", "2a", 0.0411, 0, 0.3749], ["S", "2a", 0.2059, 0, 0.7565], ["S", "2a", 0.3292, 0, 0.3818], ["S", "2a", 0.5402, 0, 0.3735], ["S", "2a", 0.7023, 0, 0.7632], ["S", "2a", 0.8306, 0, 0.3817], ["S", "4b", 0.0034, 0.1271, 0.6897], ["S", "4b", 0.0412, 0.2514, 0.3747], ["S", "4b", 0.1602, 0.3753, 0.0776], ["S", "4b", 0.1605, 0.1236, 0.081], ["S", "4b", 0.1977, 0.2463, 0.7639], ["S", "4b", 0.3299, 0.251, 0.3835], ["S", "4b", 0.3711, 0.1258, 0.0714], ["S", "4b", 0.3714, 0.3743, 0.069], ["S", "4b", 0.4964, 0.1236, 0.6921]], "relaxed_in": "r²SCAN", "starting_structure": "a calculated one from the Open Quantum Materials Database"}, "values": {"electron_mass_mₑ": "over 50", "electron_masses_by_direction_mₑ": {"normal to the ab plane": 36, "along b": "over 50", "along a": "over 50"}, "electron_density_of_states_mass_mₑ": 6.4, "effective_density_of_conduction_states_at_300_K_per_cm3": 4e+20, "conduction_bottom_at": "Γ", "distance_to_the_next_conduction_band_of_its_spin_eV": 0.13, "distance_to_the_conduction_bottom_of_the_other_spin_eV": 0.2, "hole_mass_mₑ": 13, "hole_masses_by_direction_mₑ": {"at 22° from the normal to the ab plane": 6.9, "along b": 14, "along [10−1]": 42}, "hole_density_of_states_mass_mₑ": 4.0, "effective_density_of_valence_states_at_300_K_per_cm3": 2e+20, "valence_top_at": "zone-boundary point k = (0, 0, 0.5)", "distance_to_the_next_valence_band_of_its_spin_eV": 0.21, "distance_to_the_valence_top_of_the_other_spin_eV": 0.11}, "ground_state": {"method": "r²SCAN", "program": "dft", "energy_above_hull_meV_per_atom": 17, "magnetic_order": "ferrimagnetic"}, "notes_on_the_results": {"notes": ["Electrons, whose edge lies at Γ: 36.2 mₑ normal to the ab plane, 150 along b and 160 along a, with a harmonic mean of 73. Their density-of-states mass, that of one band with both spins which would hold as many carriers as all their valleys do, is 6.35 mₑ. At the edge's own wavevector, the next band of its spin lies 0.13 eV higher. Among the states within 0.1 eV of the edge, that vertical distance is no smaller. The other spin's edge lies about 0.20 eV higher.", "The gap of these bands, 0.18 eV, is well under HSE06's, 1.60, but HSE06 can overstate the gaps of such compounds, so either may be the nearer.", "The real crystal may be a metal, without these band edges.", "The remaining notes are on the crystal's structure and ground state.", "The crystal's relaxation began in space group P2_1/m with 12 atoms in the primitive cell, and didn't keep that symmetry.", "Against the structure on which the magnetic orders were first compared, the lowest one's relaxation shifts atoms by up to 0.13 Å."], "on_the_method": {"known_error": "We have no test on magnets or on bands as narrow as its electrons' and holes', whose masses depend strongly on the functional, and whose real carriers often hop as small polarons."}}, "run_times": {"this_property": ["r²SCAN single point with band energies, 8 runs (48 atoms, 36 k-points, spin-polarised): from 2.7 min (bands at 18 k-points) to 16 min (bands at 104 k-points) on 16 vCPUs (Intel Xeon), summing to 78 min.", "BoltzTraP2, band interpolation and Boltzmann transport (48 atoms, 13 bands, 105 irreducible k-points): 2 s on 4 vCPUs (AMD EPYC).", "Together these used 21 vCPU-hours."]}}